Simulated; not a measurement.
{"formula": "Fe(IO3)3", "space_group": "P6_3", "property": "refractive index and optical absorption", "method": {"name": "r²SCAN by independent particles, moved to HSE06's gap, without excitons, local fields, phonons or spin–orbit coupling", "program": "dft", "known_error": "We have no test on magnets, and in our tests on 54 other crystals with direct gaps over 1.2 eV, it missed the refractive index measured below the gap by 3% on average."}, "notes": ["In a magnet one shift for all transitions is crude, and those within an ion's own shell, which colour many such crystals, are missing. If p, d or f levels of I form a band edge, spin–orbit coupling mixes them, which can brighten a weak or forbidden transition, though not one that parity forbids.", "The onsets share the error of HSE06's gap. In our tests on 44 magnetic insulators of 3d metals, HSE06 missed the measured gap, mostly an edge of absorption, by 0.7 eV on average, and was usually too wide.", "Coordinates of k are in the reciprocal axes of the conventional cell.", "The remaining notes are on the crystal's structure and ground state.", "r²SCAN can choose the wrong magnetic order, or give one to a crystal that really has none."], "caution": "The crystal's structure or ground state is in some doubt; see the notes after the results.", "values": {"refractive_index_at_long_wavelengths": 2.01, "electronic_permittivity": 4.05, "refractive_index_at_589_nm": 2.07, "refractive_index_at_589_nm_by_polarisation": {"across c": 2.13, "along c": 1.94}, "birefringence_at_long_wavelengths": 0.168, "birefringence_at_589_nm": 0.189, "abbe_number": 23, "onset_of_direct_absorption_at_1_per_μm_eV": 3.81, "onset_above_band_gap_eV": 0.07, "onset_of_direct_absorption_at_10_per_μm_eV": 4.09, "direct_absorption_at_589_nm_per_μm": 0, "efficiency_of_an_ideal_solar_cell_0.5_μm_thick_by_direct_absorption_percent": 0.2}, "structure": {"cell": {"a": 9.277, "c": 5.251}, "sites": [["Fe", "2b", "1/3", "2/3", 0], ["I", "6c", 0.0216, 0.3363, 0.3621], ["O", "6c", 0.0503, 0.2229, 0.1112], ["O", "6c", 0.1273, 0.5466, 0.2169], ["O", "6c", 0.1885, 0.7115, 0.7705]], "relaxed_in": "r²SCAN", "starting_structure": "a calculated one from the Materials Project"}, "measured": ["The measured optical gap is 2.1 eV, taken as an indirect gap, at an unstated temperature, by optical absorption, taken here to be of the form with space group P6_3 (Liang et al., Inorganic Chemistry Frontiers, 2021).", "A measured optical gap includes the effect of vibrations, which usually narrow it, by as much as 1 eV in the widest gaps. The exciton's binding lowers it too, and only some calculations include that. It can lie above a calculated one where the gap is indirect or forbidden, or where it is read from a Tauc plot, which depends on the kind of transition that is assumed."], "ground_state": {"method": "r²SCAN", "program": "dft", "energy_above_hull_meV_per_atom": 0, "magnetic_order": "antiferromagnetic"}, "notes_on_the_results": {"notes": ["Every transition is moved up by 1.76 eV, which makes the least direct gap 3.81 eV, as in HSE06. The band gap in HSE06 is 3.74 eV, and without phonons nothing is absorbed between the two.", "The transition across r²SCAN's least direct gap, at a point near k = (0.34, 0.32, 0.31), is weak: its Kane energy 2|p|²/m is 0.02 eV, as a mean over polarisations (0.02 across c and 0.03 along c). The first transition at that point whose mean Kane energy is 1 eV or more lies 2.87 eV higher.", "The polarisations' onsets lie close together: their spread, from where one reaches 1 per μm to where all do, is 0.02 eV.", "Up to 11 eV, the mean ε₂, smoothed, has 5 peaks, of which the lowest in energy and the most prominent are 0.93 at 4.0 eV, 1.8 at 4.5 eV, 5.7 at 6.8 eV and 4.6 at 8.7 eV.", "The remaining notes are on the crystal's structure and ground state.", "Without a U, the gap in r²SCAN of a compound with moments on an open d shell can be several times too narrow."]}, "run_times": {"this_property": ["HSE06 single point with band energies (26 atoms, 36 k-points, bands at 8 k-points, spin-polarised): 3.3 min on 16 vCPUs (AMD EPYC).", "r²SCAN single point with independent-particle optics, 2 runs (26 atoms, 112 k-points, spin-polarised): 91 s (1 k-point for the optics, 48 empty bands) and 20 min (92 empty bands) on 16 vCPUs (AMD EPYC).", "Together these used 6.7 vCPU-hours."]}}